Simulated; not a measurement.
{"formula": "Ag3NiF6", "space_group": "P2_1/c", "property": "effective masses", "method": {"name": "r²SCAN+U without spin–orbit coupling or phonons, as the bare bands' conductivity masses, averaged over each edge's carriers at 300 K", "program": "The DFT code and BoltzTraP2 26.3.1"}, "notes": ["A carrier's mass is the harmonic mean over directions.", "The distance to the next band is the least at one k-point, among the states within 0.1 eV of the edge.", "A density-of-states mass is that of one band with both spins which would hold as many carriers.", "The moments are held in their order, which a real crystal may have lost at 300 K. Another order, even of nearly the same energy, can halve or double a heavy mass.", "Values are capped at 50 mₑ. A heavier mass is only rough, and the interpolation's noise can make it far too light.", "These masses can depend strongly on the U, and with the same U two codes differed by a quarter in one of our tests. Real carriers in such a crystal may hop as small polarons, which are left out.", "Coordinates of k are in the reciprocal axes of the conventional cell.", "The remaining notes are on the crystal's structure and ground state.", "r²SCAN+U can choose the wrong magnetic order, or give one to a crystal that really has none."], "caution": "Some of these results are doubtful; see the notes after them.", "structure": {"cell": {"a": 5.459, "b": 5.648, "c": 10.023, "beta": 120.05}, "sites": [["Ag", "2a", 0, 0, 0], ["Ag", "4e", 0.2683, 0.0537, 0.7561], ["Ni", "2d", 0.5, 0, 0.5], ["F", "4e", 0.1876, 0.0335, 0.287], ["F", "4e", 0.2623, 0.6966, 0.0581], ["F", "4e", 0.3697, 0.2089, 0.0604]], "relaxed_in": "r²SCAN+U (U = 2.4 eV on Ni)", "starting_structure": "a calculated one from the Alexandria database"}, "values": {"electron_mass_mₑ": 2.5, "electron_masses_by_direction_mₑ": {"along b": 1.0, "along a": 4.4, "normal to the ab plane": "over 50"}, "electron_density_of_states_mass_mₑ": 4.3, "effective_density_of_conduction_states_at_300_K_per_cm3": 2.2e+20, "conduction_bottom_at": "zone-boundary point k = (0, 0.5, 0.5)", "distance_to_the_next_conduction_band_of_its_spin_eV": 0.0, "distance_to_the_conduction_bottom_of_the_other_spin_eV": 1.83, "hole_mass_mₑ": 20, "hole_masses_by_direction_mₑ": {"along a": 15, "along b": 17, "normal to the ab plane": 45}, "hole_density_of_states_mass_mₑ": 23, "effective_density_of_valence_states_at_300_K_per_cm3": 2.8e+21, "valence_top_at": "zone-boundary point k = (0.5, 0, 0)", "distance_to_the_next_valence_band_of_its_spin_eV": 0.0, "distance_to_the_valence_top_of_the_other_spin_eV": 0.01}, "ground_state": {"method": "r²SCAN+U", "program": "dft", "energy_above_hull_meV_per_atom": 12, "magnetic_order": "ferrimagnetic"}, "notes_on_the_results": {"notes": ["Electrons, whose edge lies at the zone-boundary point k = (0, 0.5, 0.5): 1.03 mₑ along b, 4.44 along a and 100 normal to the ab plane, with a harmonic mean of 2.49. Their density-of-states mass, that of one band with both spins which would hold as many carriers as all their valleys do, is 4.28 mₑ. Two bands of one spin meet at the edge. The other spin's edge lies about 1.83 eV higher.", "HSE06 puts the valence top at Γ, so the holes' masses may differ from these.", "The gap of these bands, 0.29 eV, is well under HSE06's, 1.56, but HSE06 can overstate the gaps of such compounds, so either may be the nearer.", "The real crystal may be a metal, without these band edges.", "A check of the slopes at some points suggests that the interpolation makes the holes about 8% too heavy.", "The remaining notes are on the crystal's structure and ground state.", "The crystal has moments on Ag, which has no U, and in our tests on such compounds so narrow a gap in r²SCAN+U was typically a seventh of HSE06's."], "on_the_method": {"known_error": "We have no test on magnets or on bands as narrow as its holes', whose masses depend strongly on the functional and the U, and whose real carriers often hop as small polarons."}}, "run_times": {"this_property": ["r²SCAN+U single point with band energies, 6 runs (20 atoms, 150 k-points, spin-polarised): from 24 s (bands at 1 k-point) to 1.9 min (bands at 320 k-points) on 16 vCPUs (AMD EPYC), summing to 6.1 min.", "BoltzTraP2, band interpolation and Boltzmann transport (20 atoms, 22 bands, 571 irreducible k-points): 9 s on 4 vCPUs (AMD EPYC).", "Together these used 98 vCPU-minutes."]}}